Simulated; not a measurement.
{"series": "P adatoms on faces of W", "what_changes": "the face", "about": "These values are gathered from the members' own records, and the series may have further members that aren't given here. A pair of members is compared in the methods that have both. The methods disagree on it if two put it in opposite orders, each by more than any stated margin, and it's otherwise too close to tell if one is within that margin. Signs are counted likewise. A percentage is null where the mean size is within the margin. Agreement between methods doesn't show that they're right.", "quantities": [{"quantity": "barrier for hopping, in the easiest direction, in eV", "methods_and_checks": ["Plane-wave PAW in the DFT code. Sites and paths were searched on a learned potential that was corrected to each member's first method, and were converged in every semilocal one, while any hybrid's values are single points. A barrier for hopping is the highest saddle on the lowest route that was found from the adatom's lowest site to a copy of it, less that site's energy. On flat faces, mostly of metals, r²SCAN+rVV10's barriers have a median error of 26% against 87 measurements, which misses our mark of 20%."], "members": [{"member": "W(100)", "note": "Its own record lists a doubt.", "r²SCAN+rVV10": 1.912, "PBEsol": 1.922, "RPBE": 1.672}, {"member": "W(110)", "r²SCAN+rVV10": 0.924, "PBEsol": 0.89, "RPBE": 0.812}, {"member": "W(211)", "note": "Its own record lists a doubt.", "PBEsol": 0.607, "r²SCAN+rVV10": 0.652, "RPBE": 0.584}], "agreement": {"margin": 0.02, "all methods": {"on_each_member's_sign": {"agree": 3, "disagree": 0}, "on_each_pair's_order": {"agree": 3, "disagree": 0}}, "PBEsol against r²SCAN+rVV10": {"on_each_member's_sign": {"agree": 3, "disagree": 0}, "on_each_pair's_order": {"agree": 3, "disagree": 0}, "mean_difference": -0.023, "mean_absolute_difference_as_percent_of_the_mean_size": 2.6, "mean_absolute_difference_in_changes_between_members_as_percent_of_their_mean_size": 4.4}, "RPBE against r²SCAN+rVV10": {"on_each_member's_sign": {"agree": 3, "disagree": 0}, "on_each_pair's_order": {"agree": 3, "disagree": 0}, "mean_difference": -0.14, "mean_absolute_difference_as_percent_of_the_mean_size": 12.0, "mean_absolute_difference_in_changes_between_members_as_percent_of_their_mean_size": 13.7}}}, {"quantity": "barrier for hopping, in any other direction, in eV", "methods_and_checks": ["Plane-wave PAW in the DFT code. Sites and paths were searched on a learned potential that was corrected to each member's first method, and were converged in every semilocal one, while any hybrid's values are single points. A barrier for hopping is the highest saddle on the lowest route that was found from the adatom's lowest site to a copy of it, less that site's energy. On flat faces, mostly of metals, r²SCAN+rVV10's barriers have a median error of 26% against 87 measurements, which misses our mark of 20%."], "members": [{"member": "W(100)", "note": "Its own record lists a doubt.", "r²SCAN+rVV10": 1.923, "PBEsol": 1.955, "RPBE": 1.672}, {"member": "W(211)", "note": "Its own record lists a doubt.", "PBEsol": 1.237, "r²SCAN+rVV10": 1.153, "RPBE": 0.963}], "agreement": {"margin": 0.02, "all methods": {"on_each_member's_sign": {"agree": 2, "disagree": 0}, "on_each_pair's_order": {"agree": 1, "disagree": 0}}, "PBEsol against r²SCAN+rVV10": {"on_each_member's_sign": {"agree": 2, "disagree": 0}, "on_each_pair's_order": {"agree": 1, "disagree": 0}, "mean_difference": 0.058, "mean_absolute_difference_as_percent_of_the_mean_size": 3.8, "mean_absolute_difference_in_changes_between_members_as_percent_of_their_mean_size": 6.8}, "RPBE against r²SCAN+rVV10": {"on_each_member's_sign": {"agree": 2, "disagree": 0}, "on_each_pair's_order": {"agree": 1, "disagree": 0}, "mean_difference": -0.221, "mean_absolute_difference_as_percent_of_the_mean_size": 14.3, "mean_absolute_difference_in_changes_between_members_as_percent_of_their_mean_size": 7.9}}}, {"quantity": "adsorption energy, in eV", "methods_and_checks": ["Plane-wave PAW in the DFT code. Sites and paths were searched on a learned potential that was corrected to each member's first method, and were converged in every semilocal one, while any hybrid's values are single points. An adsorption energy is from the clean slab and the free atom, and is negative where the atom binds. Against 26 measured adsorption energies of metal atoms, nearly all on metals, r²SCAN+rVV10's median error is 26% (0.53 eV; always guessing the measured median gives 15%), and it binds too strongly in 21. That misses our mark of 10%."], "members": [{"member": "W(100)", "note": "Its own record lists a doubt.", "r²SCAN+rVV10": -7.179, "PBEsol": -7.359, "RPBE": -6.344}, {"member": "W(110)", "r²SCAN+rVV10": -6.255, "PBEsol": -6.42, "RPBE": -5.59}, {"member": "W(211)", "note": "Its own record lists a doubt.", "PBEsol": -6.488, "r²SCAN+rVV10": -6.231, "RPBE": -5.54}], "agreement": {"margin": 0.02, "all methods": {"on_each_member's_sign": {"agree": 3, "disagree": 0}, "on_each_pair's_order": {"agree": 2, "disagree": 1}}, "PBEsol against r²SCAN+rVV10": {"on_each_member's_sign": {"agree": 3, "disagree": 0}, "on_each_pair's_order": {"agree": 2, "disagree": 1}, "mean_difference": -0.201, "mean_absolute_difference_as_percent_of_the_mean_size": 3.1, "mean_absolute_difference_in_changes_between_members_as_percent_of_their_mean_size": 9.7}, "RPBE against r²SCAN+rVV10": {"on_each_member's_sign": {"agree": 3, "disagree": 0}, "on_each_pair's_order": {"agree": 3, "disagree": 0}, "mean_difference": 0.73, "mean_absolute_difference_as_percent_of_the_mean_size": 11.1, "mean_absolute_difference_in_changes_between_members_as_percent_of_their_mean_size": 17.9}}}]}